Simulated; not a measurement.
{"film": "Mo", "face": "Mo(111)", "precursor": "Mo(C6H6)2", "co_reactants": ["O3", "H2"], "abbreviations": {"C6H6": "benzene, C6H6"}, "about": "A calculated cycle of thermal atomic layer deposition (ALD), in growth on one face of the film itself, so it says nothing of nucleation on another material. Its values are calculated, and use a measurement only where they say so. The precursor and the process may never have been tried, and volatility wasn't calculated. * marks an adsorbed species, (g) a gas and (s) a solid. Formulas show which atoms are joined, and no multiple bonds.", "caveat": "In rev-vdW-DF2's tests of this slab with Cl, CO and an adatom, a finer k-mesh than the energies' moved an energy of adsorption by up to 0.03 eV (1.5%), a wider cell (where the site was the same) by 0.010 eV (0.6%), and more held layers by 0.06 eV (3.7%), where the percentages are of those energies' mean size.", "series": ["Thermal ALD on Mo(111) with O3 and then H2, in which the metal's precursor changes", "Thermal ALD on Mo(111) from Mo(C6H6)2, in which the co-reactant changes", "Thermal ALD from Mo(C6H6)2 and O3 and then H2, in which the film or its face changes"], "conditions": "Mo(C6H6)2 at 10 Pa for 2 s, then O3 at 100 Pa for 10 s, then H2 at 100 Pa for 10 s, each followed by 5 s in vacuum.", "method": {"slab": "The slab was cut from the crystal at rev-vdW-DF2's lattice (a = 3.149 Å), and is 9.7 Å thick, with its lowest 50% of atoms held. In rev-vdW-DF2 its surface energy is 8% above that of the lowest face that was tried, (110).", "dft": "Plane-wave PAW DFT in our DFT code. Each adsorbed fragment and each step was calculated alone on a slab about 11 to 14 Å wide. Learned potentials proposed poses and paths, and rev-vdW-DF2 gave the structures and the adsorbates' harmonic vibrations. r²SCAN+rVV10, optB88-vdW and RPBE are single points on those. optB88-vdW is close kin to rev-vdW-DF2, so their agreement shows little. RPBE has no dispersion, and can leave a molecule unbound on those structures, which acts as a false barrier to its landing, so its kinetics means little for bulky precursors.", "network": "The steps were listed by rule: the loss of each ligand, the scissions of small fragments, chosen transfers of H and of ligands, and the ways to volatile products. A step outside that list may be faster. A metal complex or silane that any of our cycles doses is taken only in the pose in which it lands, even where a step makes it on the face. Some have a form that is lower by 0.2 to about 2 eV, so such a step can be far too slow. A larger ligand breaks down only by the one or two routes that a rough search with the learned potential PET-MAD found easiest, and takes H in one order. That choice matters: for one Ru precursor, adding other cycles' carbon fragments cut the growth 7 to 600 times, and the precursor's own deposition thousands of times.", "rates": "Harmonic transition-state theory, on the adsorbates' own modes less a saddle's lowest, with those under 50 cm⁻¹ raised to that, and ideal gases with their full entropy. There's no tunnelling, and equivalent paths count once. Diffusion and a molecule's landing in its adsorbed state are assumed to have no barrier. An atom joins or leaves a solid, with no barrier, as a bare adatom. On a flat face a lone one usually lies well above the solid, so the last ligand may leave more easily at a real step or island. A metal atom can also do so with one of the face's O, as at a kink, and in a further run with one halogen. Either can give etching, which may or may not be real. Where DFT's layers of a compound film's own elements, or of Al or Zn, gather into islands, atoms also pass straight between those and the solids, which can speed etching as well as growth, though a step's values are a lone adatom's. Other atoms first have to leave theirs.", "simulation": "Our own mean-field rate equations, with 15 sites a nm² and nothing fitted to measurements, ran from the clean face for up to 100 cycles. Residues can go on building up for thousands, so even a growth that isn't marked as still changing may later fall, or stop. By-products never return, one with a metal, Si or B but no C or H leaves no faster than its vapour pressure in that functional allows (where it isn't also a reactant, and the calculated solids and 100 Pa of O2 can make it up; RPBE's is often many powers of ten above the others', and can give false etching), and the face keeps its structure. In a cycle, residues stay on top and block the face, and a solid that their chemical potentials favour is only noted. The precursor was also run by itself, on the steps that all its cycles on this face share, and once more with its metal's carbides, nitrides, oxides and phosphides free to grow and one atomic layer of the film within reach. Any carbon of its own can also become graphite, with no barrier, in a third such run, and in no other. In those three its own O, and its N except on a nitride, are crowded as its other fragments are. No other solid has a surface of its own, so the model can miss the growth of an oxide that ends a real window. The cycles ended sooner only where they repeated exactly, or were very slow to integrate. Any others are marked as still changing if their deposit varied by over 5% plus 0.005 atoms a nm² in the last 30, unless they swing. A swing's mean can depend on the time steps. Bare foreign adatoms that are under 1e-20 a site name no solid, unless the face also holds islands of them, or bare carbon chains.", "crowding": "A fragment's binding weakens as in DFT's layers of it, or of one with the same two or more atoms other than H, and steeply beyond the densest, which a small cell can make too sharp for a large ligand. Any other, and NH3, is raised by the layer's spreading pressure times its van der Waals footprint, and if it's volatile by at most its binding. Any attraction in DFT's layers is left out, unless single atoms gather into islands. A gas with a calculated vapour pressure counts as volatile above 1e-4 Pa, a sharp switch that can itself start or stop the growth. Only this cycle's own layers lend their curves, so another cycle on this face may crowd the same fragment differently. A molecule that may lie on top of the layer takes almost no room, so one that evaporates slowly can pile up past a layer. A metal complex's saddle is raised as its reactants are, and any other by the mean of its two sides. There are no hydrogen bonds between unlike species, so NH3 and H2O are hindered too much. In 5678 of our rev-vdW-DF2 calculations of a fragment or a saddle in a layer of another, made after this rule was chosen, the mean rise was 0.52 eV, and 0.80 eV by this rule, whose mean error was 0.50 eV (77% of the rises' mean size). 40% of those layers were of O, CO, Cl or F, and 75% on pure metals. A full layer can jam, since a step's products need their whole size in it, which can give a false lack of growth. Growth can be very sensitive to those sizes: making one residue 7% smaller cut one cycle's a hundredfold, and giving fragments that differ only in H their own sizes, in place of one, moved some onsets by over 200 K, in several functionals alike. The model also assumes that H crowds only H, that bare metal atoms crowd only each other, that a co-reactant's own O, N, halogen, Si, B, Al or Zn species crowd only each other (but for O beside a halide or oxide precursor), and that all the rest crowd each other. In DFT's layers those groups do crowd each other. The assumption stands in for a real layer's defects and for reactions on top of it, so the groups' amounts can add up to more than a real face holds. One further run has a single group. Where a layer was calculated in two cells, and its lone fragment binds more strongly in the wider one than in the narrower, that gain is left out, as is any smaller repulsion. Here an adsorbed metal atom with two or more O and nothing else is crowded as those O are, since by its footprint it would take the place of a layer of O. DFT's few cells of such oxides among O crowd them less than that, so their escape may be underestimated."}, "checks_against_measurements": ["This model missed our pass mark against published processes (70% of each outcome right, and temperatures within 50 K, better than guessing their median and 75% in order). So did an earlier version, whose cases guided its changes. It ran at its own doses, on flat faces, and is fitted to no case, but wasn't built blind to any. Growth counted, self-limited or not, at any temperature that the paper tried, unless one foreign solid stayed favoured. The figures are rev-vdW-DF2's. Its new cases are too few for a pass. Of 6 processes that grew the metal, it grew it in 3, but all of those are just old cases with one more dose. In 6 that grew an oxide or a nitride, it grew no metal, but nothing else either. For 7 precursors, its temperatures of decomposition were a mean 219 K from the published ones (42% of the absolute temperature; +162 K with its sign), or 120 K (23%; +40 K) if their carbon can become graphite, against 85 K for guessing their median. Many of the published ones are only upper bounds, and one is disputed. On the old cases, which are no test of the changes, it grew the metal in 19 of the 24 that did (RPBE in 4, and rev-vdW-DF2 in 2 if every adsorbate crowds every other), and wrongly in 3 of the 11 that didn't. It was off by 78 K (16%; +58 K) in 18 lowest reported temperatures of growth, against 47 K for guessing, and by 267 K (50%; +255 K) in 8 of decomposition, or 126 K (24%; +37 K) with graphite, against 86 K. Temperatures outside 50 to 650 °C count as those ends, and without graphite 9 of the 15 precursors didn't decompose below 650 °C. Most of the processes that grew the metal burn the ligands of Ru, Rh or Ir, and none confirms the model's growth from a chloride, or of a silicide or an aluminide.", "The model also missed our pass mark on published processes for Co, Cu, Ni, Pt, W and four nitrides, with no silicide or aluminide among them. They were listed beforehand, but the model was then changed after runs on closely related cycles, and a few weren't calculated. In rev-vdW-DF2 it grew the metal in 13 of 15 that did (7 if every adsorbate crowds every other, and 4 in RPBE), though two of those were only a Cu precursor's own decomposition. The count stayed at 13 until more of nitrogen's steps were added, which made it 14, but that came after these results had been seen, so the gain is no test. It grew the metal in just 2 of 12 more that had been set aside as poorer tests. It grew a conducting nitride in 2 of 10 that did, and only from 450 °C. Of 28 that gave an oxide, another nitride or nothing, it wrongly grew the conductor in 11 (4 with that crowding), and nothing in 14. With O₂ or O₃ as the only co-reactant, all 12 processes of Co, Cu, Ni and W really gave oxides, but it gave the metal in 7. It was off by a mean 122 K (23% of the absolute temperature; +89 K with its sign) in 11 lowest reported temperatures of growth, most of all on the nitrides, against 79 K for guessing their median. In 11 temperatures of decomposition, many only bounds and none on Cu or Ni, it was off by 264 K (51%; +264 K), or 135 K (26%; +84 K) with graphite, against 66 K. Those figures count as 650 °C the 2 that didn't grow below that, and the 7 that didn't decompose (1 with graphite).", "Against the tabulated enthalpies of 26 whole reactions of 12 precursors (halides, carbonyls and RuO₄), for each molecule of precursor, the mean absolute error was 1.57 eV (47% of the mean size) in rev-vdW-DF2, 1.59 (47%) in r²SCAN+rVV10, 1.94 (57%) in optB88-vdW and 1.76 (52%) in RPBE. Every one was too far uphill in every method, so the methods' spread doesn't show this error. VASP repeated three of them in all but RPBE, and was a further 0.05 to 0.36 eV uphill (2% to 13% of the error). In rev-vdW-DF2, 93 differences between them of over 0.3 eV (5.1 on average) were 15% off, and 95% had the right sign. So rev-vdW-DF2 missed our pass mark (0.5 eV and 15%). For 3 that burn two precursors' ligands, the mean absolute error was 5.53 eV (8.9% of the mean size) in rev-vdW-DF2, 4.46 (7.1%) in r²SCAN+rVV10, 5.67 (9.1%) in optB88-vdW and 4.88 (7.8%) in RPBE. So rev-vdW-DF2 missed our pass mark (the same).", "Against 15 barriers of small molecules on Ru, Rh, Ir and NiAl, derived from measurements (three are those of functionals that match molecular beams, one of them RPBE), the mean absolute error was 0.41 eV (46% of the mean size) in rev-vdW-DF2, 0.50 (55%) in r²SCAN+rVV10, 0.35 (39%) in optB88-vdW and 0.16 (18%) in RPBE. On average rev-vdW-DF2 put the 7 from the gas 0.56 eV (77%) too low, the 5 splittings on the surface 0.29 eV (31%) too low and the 3 recombinations 0.28 eV (22%) too high. In rev-vdW-DF2, 29 differences between them of over 0.2 eV (0.87 on average) were 58% off, and 86% had the right sign. So rev-vdW-DF2 missed our pass mark (0.2 eV and 25%, with differences under 50% off and 85% right in sign). RPBE met it. Trends between faces are barely tested. No measured case had a halogen, a precursor or a large ligand, or was on Mo or a silicide.", "Against 9 binding energies of H, O and small molecules on Ru, Rh and Ir, derived from measurements, the mean absolute error was 0.33 eV (29% of the mean size) in rev-vdW-DF2, 0.49 (43%) in r²SCAN+rVV10, 0.33 (29%) in optB88-vdW and 0.29 (25%) in RPBE. In rev-vdW-DF2, all of them were too strong. RPBE's error is mostly that of NH₃ and two alkanes, which it binds too weakly or not at all. In rev-vdW-DF2, 7 differences between them of over 0.2 eV (0.61 on average) were 25% off, and 100% had the right sign. So rev-vdW-DF2 missed our pass mark (0.2 eV and 25%, with differences under 50% off and 85% right in sign). Trends between faces are barely tested. No measured case had a halogen, a precursor or a large ligand, or was on Mo or a compound."], "this_network": {"fragments": 68, "steps": {"with a saddle": 118, "with no saddle on their lowest proposed path": 2, "with an estimated top": 2, "dropped, since a fragment of theirs falls apart by itself": 2}, "layers": 11}, "how_steps_are_given": "Each functional's list is the reaction energy and the barrier (electronic, in eV), and log10 of the rate constant per second at 200, 300 and 400 °C. All are for the bare face, and count from reactants that lie apart, so crowding changes them. A rate is the constant times each reactant's coverage, and a landing's is for one site at its dose's pressure. The bonds and the prefactor are rev-vdW-DF2's, and the prefactor goes with the electronic barrier at 300 °C. The lists of fastest steps rank only scissions, chosen transfers and desorption, and not additions or most other reverse steps, which may be faster.", "cycle": {"simulation": "rev-vdW-DF2's at 350 °C", "outcome": "self-limited growth", "its last cycle's balance for each Mo atom, to two figures, without traces but with side reactions, which an endless supply of gas can make huge": "Mo(C6H6)2(g) + 1.4e+07 O3(g) + 5.2 H2(g) → Mo(s) + 0.046 C6H6(g) + 11 CO2(g) + 0.94 CO(g) + 2.1e+07 O2(g) + 11 H2O(g)", "doubt": "For its gases to leave at 350 °C, the model's crowding has to weaken their binding: O2's by at least 5.3 eV. On a real face they may stay, or react in another way.", "route": "One closed route along that cycle's net flows, for one unit of Mo. Others run beside it, so its net reaction needn't be the balance. On balance this route takes up no H2.", "net": {"reaction": "Mo(C6H6)2(g) + 10 O3(g) → Mo(s) + 12 CO2(g) + 6 H2O(g)", "electronic energy, and free energy at 200, 300 and 400 °C with each gas at 1 bar, in eV": {"rev-vdW-DF2": [-76.28, -80.56, -81.55, -82.54], "r²SCAN+rVV10": [-80.67, -84.94, -85.94, -86.93], "optB88-vdW": [-76.86, -81.13, -82.13, -83.11], "RPBE": [-77.23, -81.5, -82.5, -83.48]}, "agreement": "The functionals agree on the sign at 300 °C, where they differ by up to 4.39 eV, or 5% of its mean size.", "by_other_methods": {"about": "Enthalpy at 298 K, partly from measurement. The gases and the solid's free atoms are in each method, in Gaussians, with rev-vdW-DF2's vibrations. The atoms condense by their elements' measured enthalpies of sublimation (CRC Handbook, 2000), and a compound forms from its elements in rev-vdW-DF2. It has no spin–orbit coupling, whose lowering of a heavy atom would put deposition further downhill. No rate or simulation uses it. Against the tabulated enthalpies of 12 reductions of gaseous halides and oxides by H₂, the mean absolute error was 0.46 eV (20% of the mean size) in ωB97M-V, 0.55 (23%) in ωB97M(2) and 0.35 (15%) in CCSD(T). So ωB97M-V missed our pass mark (0.5 eV and 15%). On the 26 reactions by which the slabs' methods were checked, the mean absolute error was 0.72 eV (21% of the mean size) in ωB97M-V, 0.85 (25%) in ωB97M(2) and 0.32 (9.4%) in CCSD(T). On the 3 that burn ligands, the mean absolute error was 1.68 eV (2.7% of the mean size) in ωB97M-V, 1.68 (2.7%) in ωB97M(2) and 0.32 (2.1%) in CCSD(T) (on the 1 that gave a value). No scored case had Rh or Ir.", "enthalpy_at_25_°C_eV": {"CCSD(T)": -82.67, "ωB97M-V": -85.27, "ωB97M(2)": -84.38}}}, "doses": [{"dose": "Mo(C6H6)2", "sum": "Mo(C6H6)2(g) → Mo(s) + 6 H2(g) + 6 C2*", "steps": [{"step": "Mo(C6H6)2(g) → Mo(C6H6)2*", "rev-vdW-DF2": [-1.42, 0.0, 3.7, 3.7, 3.6], "r²SCAN+rVV10": [-1.73, 0.0, 3.7, 3.7, 3.6], "optB88-vdW": [-1.37, 0.0, 3.7, 3.7, 3.6], "RPBE": [0.3, 0.3, -2.8, -2.2, -1.8]}, {"step": "Mo(C6H6)2* → Mo(cyclo[CCHCHCHCHCH])(C6H6)* + H*", "rev-vdW-DF2": [-3.91, 0.54, 8.9, 9.8, 10.3], "r²SCAN+rVV10": [-4.18, 0.61, 8.2, 9.1, 9.8], "optB88-vdW": [-3.75, 0.56, 8.7, 9.6, 10.2], "RPBE": [-2.92, 0.63, 8.0, 9.0, 9.7], "bonds_at_the_saddle": "C–H 1.66 Å", "log10_prefactor": 14.5}, {"step": "Mo(cyclo[CCHCHCHCHCH])(C6H6)* → Mo(C6H6)* + cyclo[CCHCHCHCHCH]*", "rev-vdW-DF2": [-0.22, 0.19, 11.1, 11.4, 11.5], "r²SCAN+rVV10": [-0.32, 0.11, 11.9, 12.0, 12.1], "optB88-vdW": [-0.17, 0.35, 9.5, 10.0, 10.4], "RPBE": [-0.56, 0.38, 9.1, 9.7, 10.1], "bonds_at_the_saddle": "Mo–C 3.35 Å", "log10_prefactor": 13.0}, {"step": "Mo(C6H6)* → Mo(cyclo[CCHCHCHCHCH])* + H*", "rev-vdW-DF2": [-0.16, 0.82, 5.8, 6.9, 7.8], "r²SCAN+rVV10": [-0.26, 0.86, 5.3, 6.6, 7.5], "optB88-vdW": [-0.06, 0.94, 4.6, 5.9, 6.9], "RPBE": [0.25, 1.28, 0.9, 2.9, 4.3], "bonds_at_the_saddle": "C–H 1.74 Å", "log10_prefactor": 14.1}, {"step": "Mo(cyclo[CCHCHCHCHCH])* → Mo* + cyclo[CCHCHCHCHCH]*", "note": "Its lowest proposed path had no saddle. Any further barrier is the height of a pose on that path over the lowest one.", "rev-vdW-DF2": [0.67, 3.1, 5.1, 6.6], "r²SCAN+rVV10": [0.7, 1.19, 2.4, 4.5, 6.1], "optB88-vdW": [0.7, 1.16, 2.6, 4.8, 6.3], "RPBE": [0.77, 1.26, 1.6, 3.9, 5.5], "log10_prefactor": 15.0}, {"step": "cyclo[CCHCHCHCHCH]* → CHCHCHCHCCH*", "times": "2", "rev-vdW-DF2": [-0.45, 0.55, 7.7, 8.7, 9.4], "r²SCAN+rVV10": [-0.5, 0.58, 7.4, 8.4, 9.2], "optB88-vdW": [-0.41, 0.58, 7.4, 8.4, 9.2], "RPBE": [-0.4, 0.6, 7.3, 8.3, 9.1], "bonds_at_the_saddle": "C–C 2.07 Å", "log10_prefactor": 13.6}, {"step": "CHCHCHCHCCH* → CHCCHCHCCH* + H*", "times": "2", "rev-vdW-DF2": [-1.06, 0.15, 13.0, 13.0, 13.0], "r²SCAN+rVV10": [-1.14, 0.17, 12.8, 12.8, 12.8], "optB88-vdW": [-0.9, 0.35, 10.9, 11.2, 11.5], "RPBE": [-0.81, 0.44, 9.9, 10.4, 10.8], "bonds_at_the_saddle": "C–H 1.43 Å", "log10_prefactor": 14.3}, {"step": "CHCCHCHCCH* → CHCCHCHCC* + H*", "times": "2", "rev-vdW-DF2": [-0.26, 0.56, 8.4, 9.2, 9.9], "r²SCAN+rVV10": [-0.31, 0.57, 8.2, 9.1, 9.8], "optB88-vdW": [-0.26, 0.59, 8.0, 8.9, 9.6], "RPBE": [-0.29, 0.56, 8.3, 9.2, 9.8], "bonds_at_the_saddle": "C–H 1.54 Å", "log10_prefactor": 14.1}, {"step": "CHCCHCHCC* → CCCHCHCC* + H*", "times": "2", "rev-vdW-DF2": [-0.22, 0.54, 8.5, 9.3, 10.0], "r²SCAN+rVV10": [-0.27, 0.54, 8.5, 9.4, 10.0], "optB88-vdW": [-0.22, 0.58, 8.1, 9.0, 9.7], "RPBE": [-0.25, 0.55, 8.4, 9.3, 9.9], "bonds_at_the_saddle": "C–H 1.52 Å", "log10_prefactor": 14.1}, {"step": "CCCHCHCC* → CHCHCC* + C2*", "times": "2", "rev-vdW-DF2": [-0.01, 1.27, 0.2, 2.4, 4.1], "r²SCAN+rVV10": [-0.14, 1.25, 0.3, 2.6, 4.2], "optB88-vdW": [0.0, 1.31, -0.3, 2.0, 3.7], "RPBE": [-0.04, 1.34, -0.6, 1.8, 3.5], "bonds_at_the_saddle": "C–C 1.68 Å", "log10_prefactor": 13.6}, {"step": "CHCHCC* → C2H2* + C2*", "times": "2", "rev-vdW-DF2": [-0.66, 0.55, 7.6, 8.5, 9.2], "r²SCAN+rVV10": [-0.75, 0.56, 7.5, 8.5, 9.2], "optB88-vdW": [-0.54, 0.57, 7.4, 8.4, 9.1], "RPBE": [-0.45, 0.58, 7.3, 8.3, 9.0], "bonds_at_the_saddle": "C–C 1.86 Å", "log10_prefactor": 13.4}, {"step": "C2H2* → CHC* + H*", "times": "2", "rev-vdW-DF2": [-0.32, 0.51, 8.8, 9.6, 10.2], "r²SCAN+rVV10": [-0.39, 0.51, 8.8, 9.6, 10.1], "optB88-vdW": [-0.33, 0.54, 8.4, 9.3, 9.9], "RPBE": [-0.34, 0.52, 8.7, 9.5, 10.1], "bonds_at_the_saddle": "C–H 1.56 Å", "log10_prefactor": 14.1}, {"step": "CHC* → C2* + H*", "times": "2", "rev-vdW-DF2": [-0.3, 0.45, 9.4, 10.1, 10.6], "r²SCAN+rVV10": [-0.37, 0.44, 9.4, 10.1, 10.6], "optB88-vdW": [-0.32, 0.48, 9.1, 9.8, 10.3], "RPBE": [-0.32, 0.45, 9.3, 10.0, 10.5], "bonds_at_the_saddle": "C–H 1.50 Å", "log10_prefactor": 14.0}, {"step": "2 H* → H2*", "times": "6", "rev-vdW-DF2": [0.9, 1.0, 2.9, 4.7, 6.0], "r²SCAN+rVV10": [1.05, 1.12, 1.6, 3.7, 5.1], "optB88-vdW": [0.91, 1.03, 2.6, 4.5, 5.8], "RPBE": [0.9, 1.0, 2.9, 4.7, 6.0], "bonds_at_the_saddle": "H–H 1.21 Å", "log10_prefactor": 13.5}, {"step": "H2* → H2(g)", "times": "6", "rev-vdW-DF2": [0.22, 0.22, 12.4, 12.7, 12.9], "r²SCAN+rVV10": [0.3, 0.3, 11.6, 12.0, 12.3], "optB88-vdW": [0.19, 0.19, 12.8, 13.0, 13.1], "RPBE": [0.03, 0.03, 13.0, 13.1, 13.1], "log10_prefactor": 14.7}, {"step": "Mo* → Mo(s)", "reaction_energy_eV": {"rev-vdW-DF2": -0.21, "r²SCAN+rVV10": -0.24, "optB88-vdW": -0.19, "RPBE": -0.17}}]}, {"dose": "O3", "sum": "10 O3(g) + 6 C2* → 12 CO2(g) + 6 O*", "steps": [{"step": "O3(g) → 3 O*", "times": "10", "note": "No minimum was found for O3*, whose pieces stand for it.", "rev-vdW-DF2": [-12.58, 0.0, 5.1, 5.0, 5.0], "r²SCAN+rVV10": [-13.39, 0.0, 5.1, 5.0, 5.0], "optB88-vdW": [-12.69, 0.0, 5.1, 5.0, 5.0], "RPBE": [-11.01, 0.0, 5.1, 5.0, 5.0]}, {"step": "C2* + O* → CCO*", "times": "6", "rev-vdW-DF2": [1.1, 1.76, -5.7, -2.5, -0.2], "r²SCAN+rVV10": [1.18, 1.82, -6.4, -3.0, -0.7], "optB88-vdW": [1.12, 1.76, -5.7, -2.5, -0.2], "RPBE": [0.87, 1.62, -4.3, -1.2, 0.9], "bonds_at_the_saddle": "C–O 1.70 Å", "log10_prefactor": 13.0}, {"step": "CCO* → CO* + C*", "times": "6", "rev-vdW-DF2": [0.58, 0.72, 5.8, 7.1, 8.0], "r²SCAN+rVV10": [0.63, 0.75, 5.5, 6.9, 7.8], "optB88-vdW": [0.54, 0.69, 6.2, 7.4, 8.3], "RPBE": [0.52, 0.65, 6.6, 7.7, 8.6], "bonds_at_the_saddle": "C–C 2.15 Å", "log10_prefactor": 13.5}, {"step": "C* + O* → CO*", "times": "6", "rev-vdW-DF2": [0.9, 1.55, -2.9, -0.1, 1.9], "r²SCAN+rVV10": [0.99, 1.65, -4.0, -1.0, 1.2], "optB88-vdW": [0.9, 1.55, -3.0, -0.1, 1.9], "RPBE": [0.62, 1.44, -1.8, 0.8, 2.7], "bonds_at_the_saddle": "C–O 1.76 Å", "log10_prefactor": 13.5}, {"step": "CO* + O* → CO2*", "times": "12", "rev-vdW-DF2": [0.59, 1.16, 0.4, 2.6, 4.1], "r²SCAN+rVV10": [0.58, 1.12, 0.9, 2.9, 4.4], "optB88-vdW": [0.52, 1.18, 0.2, 2.4, 4.0], "RPBE": [0.25, 1.17, 0.3, 2.5, 4.0], "bonds_at_the_saddle": "O–C 1.57 Å", "log10_prefactor": 12.8}, {"step": "CO2* → CO2(g)", "times": "12", "rev-vdW-DF2": [2.0, 2.0, -4.9, -1.3, 1.3], "r²SCAN+rVV10": [2.23, 2.23, -7.4, -3.3, -0.4], "optB88-vdW": [2.03, 2.03, -5.2, -1.5, 1.1], "RPBE": [1.29, 1.29, 2.6, 5.0, 6.6], "log10_prefactor": 16.4}]}, {"dose": "H2", "sum": "6 H2(g) + 6 O* → 6 H2O(g)", "steps": [{"step": "H2(g) → H2*", "times": "6", "rev-vdW-DF2": [-0.22, 0.0, 5.8, 5.7, 5.7], "r²SCAN+rVV10": [-0.3, 0.0, 5.8, 5.7, 5.7], "optB88-vdW": [-0.19, 0.0, 5.8, 5.7, 5.6], "RPBE": [-0.03, 0.0, 4.2, 4.3, 4.4]}, {"step": "H2* → 2 H*", "times": "6", "rev-vdW-DF2": [-0.9, 0.1, 12.6, 12.6, 12.7], "r²SCAN+rVV10": [-1.05, 0.07, 12.9, 12.9, 12.9], "optB88-vdW": [-0.91, 0.12, 12.4, 12.5, 12.5], "RPBE": [-0.9, 0.1, 12.6, 12.6, 12.7], "bonds_at_the_saddle": "H–H 1.21 Å", "log10_prefactor": 13.5}, {"step": "H* + O* → OH*", "times": "12", "rev-vdW-DF2": [0.62, 1.49, -1.9, 0.8, 2.7], "r²SCAN+rVV10": [0.64, 1.62, -3.3, -0.3, 1.7], "optB88-vdW": [0.6, 1.54, -2.4, 0.4, 2.3], "RPBE": [0.4, 1.41, -1.1, 1.5, 3.3], "bonds_at_the_saddle": "O–H 1.35 Å", "log10_prefactor": 13.9}, {"step": "2 OH* → H2O* + O*", "times": "6", "rev-vdW-DF2": [0.44, 0.44, 8.8, 9.7, 10.4], "r²SCAN+rVV10": [0.56, 0.56, 7.6, 8.7, 9.5], "optB88-vdW": [0.51, 0.51, 8.1, 9.1, 9.9], "RPBE": [0.54, 0.54, 7.8, 8.9, 9.7], "bonds_at_the_saddle": "O–H 1.13 Å, H–O 1.32 Å", "log10_prefactor": 13.6}, {"step": "H2O* → H2O(g)", "times": "6", "rev-vdW-DF2": [0.77, 0.77, 7.4, 8.6, 9.5], "r²SCAN+rVV10": [0.89, 0.89, 6.1, 7.6, 8.6], "optB88-vdW": [0.77, 0.77, 7.4, 8.7, 9.5], "RPBE": [0.41, 0.41, 11.2, 11.8, 12.2], "log10_prefactor": 15.4}]}]}, "competing_reactions": {"fastest_steps_of_each_reactant_and_ligand": {"Mo(C6H6)2*": [{"step": "Mo(C6H6)2* → Mo(cyclo[CCHCHCHCHCH])(C6H6)* + H*", "values": "as above"}, {"step": "Mo(C6H6)2* + O* → Mo(cyclo[CCHCHCHCHCH])(C6H6)* + OH*", "rev-vdW-DF2": [-3.29, 0.87, 4.8, 6.2, 7.2], "r²SCAN+rVV10": [-3.54, 0.88, 4.7, 6.1, 7.1], "optB88-vdW": [-3.15, 0.91, 4.3, 5.8, 6.8], "RPBE": [-2.52, 0.86, 4.8, 6.2, 7.2], "bonds_at_the_saddle": "C–H 1.42 Å, H–O 1.22 Å", "log10_prefactor": 13.8}, {"step": "Mo(C6H6)2* + O* → Mo(C6H6)* + cyclo[CH(O)CHCHCHCHCH]*", "note": "Its top isn't a converged saddle, but is held where a learned potential's was.", "rev-vdW-DF2": [-3.04, 0.81, 3.8, 5.3, 6.3], "r²SCAN+rVV10": [-3.33, 0.85, 3.4, 5.0, 6.0], "optB88-vdW": [-2.92, 0.78, 4.1, 5.6, 6.6], "RPBE": [-2.57, 0.72, 4.7, 6.0, 7.0], "log10_prefactor": 12.4}, {"step": "Mo(C6H6)2* → Mo(C6H6)2(g)", "rev-vdW-DF2": [1.42, 1.42, 1.2, 3.9, 5.7], "r²SCAN+rVV10": [1.73, 1.73, -2.1, 1.1, 3.3], "optB88-vdW": [1.37, 1.37, 1.7, 4.3, 6.0], "RPBE": [-0.3, 0.0, 13.0, 13.1, 13.1], "log10_prefactor": 16.3}], "H2*": [{"step": "H2* → H2(g)", "values": "as above"}, {"step": "H2* → 2 H*", "values": "as above"}], "C6H6*": [{"step": "C6H6* → cyclo[CCHCHCHCHCH]* + H*", "rev-vdW-DF2": [0.07, 1.04, 3.4, 5.2, 6.5], "r²SCAN+rVV10": [-0.01, 1.14, 2.3, 4.3, 5.7], "optB88-vdW": [0.16, 0.98, 4.1, 5.7, 6.9], "RPBE": [0.18, 1.01, 3.7, 5.5, 6.7], "bonds_at_the_saddle": "C–H 1.78 Å", "log10_prefactor": 14.3}, {"step": "C6H6* + O* → cyclo[CCHCHCHCHCH]* + OH*", "rev-vdW-DF2": [0.69, 1.23, 0.8, 2.9, 4.4], "r²SCAN+rVV10": [0.63, 1.29, 0.2, 2.3, 3.9], "optB88-vdW": [0.76, 1.25, 0.5, 2.7, 4.1], "RPBE": [0.58, 1.18, 1.4, 3.3, 4.7], "bonds_at_the_saddle": "C–H 1.44 Å, H–O 1.22 Å", "log10_prefactor": 13.7}, {"step": "C6H6* → C6H6(g)", "rev-vdW-DF2": [1.95, 1.95, -4.7, -1.0, 1.5], "r²SCAN+rVV10": [2.27, 2.27, -8.1, -3.8, -0.8], "optB88-vdW": [1.79, 1.79, -3.0, 0.4, 2.8], "RPBE": [0.43, 0.43, 11.5, 12.4, 13.0], "log10_prefactor": 16.2}]}, "the_precursor_alone": {"about": "One dose and purge of the precursor on the clean face at 400 °C, in rev-vdW-DF2's simulation.", "gases_given_off_less_taken_up_per_nm2": {"H2(g)": 6.0, "Mo(C6H6)2(g)": -1.0}, "left_on_each_nm2": {"C2*": 5.8, "Mo*": 0.97, "CCCHCHCC*": 0.084}, "one_of_its_routes": "Mo(C6H6)2(g) → Mo(s) + 6 H2(g) + 6 C2*", "steps": [{"step": "Mo(C6H6)2(g) → Mo(C6H6)2*", "values": "as above"}, {"step": "Mo(C6H6)2* → Mo(cyclo[CCHCHCHCHCH])(C6H6)* + H*", "values": "as above"}, {"step": "Mo(cyclo[CCHCHCHCHCH])(C6H6)* → Mo(C6H6)* + cyclo[CCHCHCHCHCH]*", "values": "as above"}, {"step": "Mo(C6H6)* → Mo(cyclo[CCHCHCHCHCH])* + H*", "values": "as above"}, {"step": "Mo(cyclo[CCHCHCHCHCH])* → Mo* + cyclo[CCHCHCHCHCH]*", "values": "as above"}, {"step": "cyclo[CCHCHCHCHCH]* → CHCHCHCHCCH*", "times": "2", "values": "as above"}, {"step": "CHCHCHCHCCH* → CHCCHCHCCH* + H*", "times": "2", "values": "as above"}, {"step": "CHCCHCHCCH* → CHCCHCHCC* + H*", "times": "2", "values": "as above"}, {"step": "CHCCHCHCC* → CCCHCHCC* + H*", "times": "2", "values": "as above"}, {"step": "CCCHCHCC* → CHCHCC* + C2*", "times": "2", "values": "as above"}, {"step": "CHCHCC* → C2H2* + C2*", "times": "2", "values": "as above"}, {"step": "C2H2* → CHC* + H*", "times": "2", "values": "as above"}, {"step": "CHC* → C2* + H*", "times": "2", "values": "as above"}, {"step": "2 H* → H2*", "times": "6", "values": "as above"}, {"step": "H2* → H2(g)", "times": "6", "values": "as above"}, {"step": "Mo* → Mo(s)", "values": "as above"}]}, "by_thermodynamics": {"about": "Each reactant's most favourable overall reaction by itself or with the film, whatever its rate, among the calculated solids and this network's gases, by rev-vdW-DF2's free energy at 300 °C.", "Mo(C6H6)2": {"reaction": "23 Mo(s) + Mo(C6H6)2(g) → 12 Mo2C(s) + 6 H2(g)", "electronic energy, and free energy at 200, 300 and 400 °C with each gas at 1 bar, in eV": {"rev-vdW-DF2": [-8.55, -12.9, -13.48, -14.09], "r²SCAN+rVV10": [-7.4, -11.75, -12.33, -12.94], "optB88-vdW": [-7.96, -12.31, -12.89, -13.5], "RPBE": [-5.19, -9.54, -10.11, -10.73]}, "agreement": "The functionals agree on the sign at 300 °C, where they differ by up to 3.37 eV, or 28% of its mean size."}, "O3": {"reaction": "3/2 Mo(s) + O3(g) → 3/2 MoO2(s)", "electronic energy, and free energy at 200, 300 and 400 °C with each gas at 1 bar, in eV": {"rev-vdW-DF2": [-10.72, -9.65, -9.43, -9.23], "r²SCAN+rVV10": [-11.53, -10.45, -10.24, -10.03], "optB88-vdW": [-11.21, -10.13, -9.92, -9.71], "RPBE": [-9.26, -8.18, -7.97, -7.76]}, "agreement": "The functionals agree on the sign at 300 °C, where they differ by up to 2.27 eV, or 24% of its mean size."}, "H2": "none"}, "decomposition_in_the_gas": {"method": "Single points in Gaussian bases in our DFT code, on PBE0-D3(BJ) structures, for the single steps that a search with the learned potential OrbMol-v2 found likeliest. Saddles have transition-state theory's rates, and bonds that break without one a ceiling, from rejoining at every collision. The rates are for 10 Pa of the vapour in 100 Pa of N2, and are forward ones alone, so less is lost where the products rejoin. Surfaces, chains and routes of several steps aren't counted, and can be far faster. Against 5 measured rates of silanes' and aluminium alkyls' eliminations at high pressure, the rates were off by a mean factor of 18.1 in ωB97M-V, 19.8 in PBE0-D3(BJ) and 86.0 in r²SCAN-D4. As free-energy barriers, in ωB97M-V, 8 differences between them of over 0.2 eV (0.68 on average) were 29% off, and 100% had the right sign. So ωB97M-V missed our pass mark (tenfold, with differences under 50% off and 85% right in sign). No transition metal's rate was checked, nor the slowing at low pressure. These rates aren't in the simulation.", "Mo(C6H6)2": {"fastest_at_400_°C": "Mo(C6H6)2 → Mo(C6H6) + C6H6", "doubts": ["Some of these results are doubtful; see the notes after them."], "log10 of a ceiling on the calculated channels' forward rate per second at 200, 300 and 400 °C": {"ωB97M-V": [-17.1, -10.8, -6.5], "PBE0-D3(BJ)": [-18.5, -12.0, -7.5], "r²SCAN-D4": [-19.0, -12.4, -7.8], "ωB97M(2)": [-22.4, -15.2, -10.2], "CCSD(T)": [-21.3, -14.3, -9.4]}, "notes_on_the_results": {"doubts": ["ωB97M-V's energy of Mo(C6H6)2 → Mo(C6H6) + C6H6 is 38 kJ/mol below CCSD(T)'s 370 (both electronic), so the main value is unsure."]}}, "O3": {"fastest_at_400_°C": "O3 → O2 + O", "log10 of a ceiling on the calculated channels' forward rate per second at 200, 300 and 400 °C": {"ωB97M-V": [0.5, 1.8, 2.7], "PBE0-D3(BJ)": [0.5, 1.8, 2.7], "r²SCAN-D4": [-1.4, 0.2, 1.4], "ωB97M(2)": [0.3, 1.6, 2.5], "CCSD(T)": [-1.6, 0.1, 1.3]}}, "H2": {"fastest_at_400_°C": "H2 → 2 H", "log10 of a ceiling on the calculated channels' forward rate per second at 200, 300 and 400 °C": {"ωB97M-V": [-39.8, -31.6, -25.8], "PBE0-D3(BJ)": [-38.0, -30.1, -24.5], "r²SCAN-D4": [-39.4, -31.3, -25.6], "ωB97M(2)": [-39.8, -31.6, -25.8], "CCSD(T)": [-40.2, -31.9, -26.1]}}}}, "simulated_growth": {"about": "Simulated every 25 °C. Growth is the metal's atoms a nm² in the last cycle, and counts from 0.15. It's unlimited, as in chemical vapour deposition, if it's over 30 or if a dose of the precursor by itself still deposits over a quarter as much after 200 to 1,900 s of it, on the shared steps, which lack any traps or routes that this cycle's add. That deposit may then still be changing, by tenfold or more. What one reactant deposits otherwise is named at about that share, and etching is a net loss of the metal. Such rates assume an endless supply of gas. Self-limited growth needn't be saturated, since the cycle may clear the residues that stop a reactant by itself. A window is where growth is self-limited, the metal's share of the deposit is within 9 at.% of the film's, the precursor doesn't go on depositing with its residues, and no foreign solid is named. One is named only if it's favoured at the end of every dose (in unlimited growth, of the precursor's), among the elements and the incomplete set of compounds, nearly all binary, that were calculated. The face also has to hold over one atom a nm² of each of its foreign elements, even if only in whole ligands, so a solid may be favoured within a window too. Of several, the one that gains most for each of its atoms is named, though another may be more stable. Where the cycles swing, and no solid passes that test in all of them, one that passes it in over half of them is named. All four functionals put every checked deposition from a halide, a carbonyl or RuO4 too far uphill, by about half of its enthalpy's mean size, so a lack of growth, or etching, may be false even where they agree.", "doubt": "The precursor's carbon has no sink in the model's main runs, so any that stays shuts the face, and limits the growth by assumption. A lack of deposition by the precursor alone, or a window's upper end, is therefore no sign that it's stable. In the other limit, if its carbon can also become graphite with no barrier, which may be too easy, the precursor alone first goes on depositing at 250 °C in rev-vdW-DF2. Only bare C atoms and chains become graphite, so any other fragments can jam the face, and delay that by over 100 K. MoO3 leaves as fast as its vapour pressure in the model allows at 625 to 650 °C in rev-vdW-DF2; 300 to 375 °C in RPBE. That rate is an upper bound, and the pressure can be several powers of ten off, so any etching, onset or end of growth there is unsure. At 325 °C in RPBE the cycles don't settle, but swing, and their mean is given. Such swings need the model's uniform layer, and may not be real. Up to 400 °C the film is etched as MoO3 in only some functionals (325 to 400 °C in RPBE), so that may be their error. At 325 °C that gas's vapour pressure is about 1e-17 Pa in rev-vdW-DF2, 1e-21 Pa in r²SCAN+rVV10, 1e-19 Pa in optB88-vdW and 1e-6 Pa in RPBE. Near or below the simulated amounts of O*, DFT's layers rebuild the face or react, so their saturation is unsure, and a real face may go on reacting. Whether rev-vdW-DF2 has a window rests on which adsorbates are assumed to crowd each other.", "rev-vdW-DF2": {"outcomes": {"50 to 225 °C": "no growth of Mo, with solid MoO2 favoured", "250 to 275 °C": "self-limited growth, with solid MoO2 favoured", "300 to 650 °C": "self-limited growth"}, "°C": [100, 150, 200, 250, 300, 350, 400], "Mo in a cycle": [0, 0, 0, 1.5, 1.6, 1.1, 1.1], "Mo from the precursor alone, with no sink for its carbon": [0, 0, 0, 0, 0, 0, 0], "Mo from the precursor alone, if its residues can form solids, and its carbon graphite, with no barrier": [0, 0, 0.11, 0.17, 0.28, 0.41, 0.6], "C left in broken ligands by its first dose": [16, 17, 15, 14, 13, 12, 12], "at_225_°C_where_the_cycles_give_no_growth": {"left_on_each_nm2": {"O*": 24, "MoO(C6H6)*": 2.4, "Mo*": 0.28}}}, "r²SCAN+rVV10": {"outcomes": {"50 to 275 °C": "no growth of Mo, with solid MoO2 favoured", "300 to 325 °C": "self-limited growth, with solid MoO2 favoured", "350 to 650 °C": "self-limited growth"}, "°C": [100, 150, 200, 250, 300, 350, 400], "Mo in a cycle": [0, 0, 0, 0, 1.5, 1.6, 1.1], "Mo from the precursor alone, with no sink for its carbon": [0, 0, 0, 0, 0, 0, 0], "Mo from the precursor alone, if its residues can form solids, and its carbon graphite, with no barrier": [0.01, 0, 0.057, 0.096, 0.16, 0.23, 0.35], "C left in broken ligands by its first dose": [16, 14, 13, 13, 13, 12, 12], "at_275_°C_where_the_cycles_give_no_growth": {"left_on_each_nm2": {"O*": 18, "MoO(C6H6)*": 2.4, "MoO3*": 1.3, "MoO2*": 0.82}}}, "optB88-vdW": {"outcomes": {"50 to 250 °C": "no growth of Mo, with solid MoO2 favoured", "275 to 325 °C": "self-limited growth, with solid MoO2 favoured", "350 to 650 °C": "self-limited growth"}, "°C": [100, 150, 200, 250, 300, 350, 400], "Mo in a cycle": [0, 0, 0, 0, 1.6, 1.7, 1.5], "Mo from the precursor alone, with no sink for its carbon": [0, 0, 0, 0, 0, 0, 0], "Mo from the precursor alone, if its residues can form solids, and its carbon graphite, with no barrier": [0, 0, 0, 1.0, 1.2, 1.4, 1.6], "C left in broken ligands by its first dose": [14, 14, 14, 14, 14, 13, 13], "at_250_°C_where_the_cycles_give_no_growth": {"left_on_each_nm2": {"O*": 15, "MoO3*": 3.0, "MoO(C6H6)*": 2.4, "Mo*": 0.47}}}, "RPBE": {"outcomes": {"50 to 300 °C": "no growth of Mo, with solid Mo4O11 favoured", "325 to 400 °C": "etching, with solid Mo4O11 favoured", "425 to 650 °C": "etching"}, "°C": [100, 150, 200, 250, 300, 350, 400], "Mo in a cycle": [0, 0, 0, 0, -0.1, -2.9, -6.4], "Mo from the precursor alone, with no sink for its carbon": [0, 0, 0, 0, 0, 0, 0], "Mo from the precursor alone, if its residues can form solids, and its carbon graphite, with no barrier": [0, 0, 0, 0, 0, 0, 0], "where_the_layer_swings_from_cycle_to_cycle_so_that_the_last_ones'_mean_is_given": "325 °C", "C left in broken ligands by its first dose": [0, 0, 0, 0, 0, 0, 0], "at_300_°C_where_the_cycles_give_no_growth": {"left_on_each_nm2": {"O*": 11, "MoO3*": 3.3, "Mo*": 1.1}}}, "rev-vdW-DF2, if every adsorbate crowds every other": {"50 to 75 °C": "no growth of Mo, with solid MoO2 favoured", "100 to 425 °C": "no growth of Mo, with solid C favoured", "450 to 500 °C": "no growth of Mo, with solid MoO2 favoured", "525 °C": "self-limited growth", "550 to 600 °C": "self-limited growth, with solid Mo2C favoured", "625 to 650 °C": "self-limited growth"}}, "one_simulated_cycle": {"about": "Cycle 4 of rev-vdW-DF2's simulation at 350 °C, on each nm². Only the largest amounts are given.", "doses": [{"dose": "Mo(C6H6)2", "gases_given_off_less_taken_up": {"H2(g)": 6.4, "Mo(C6H6)2(g)": -1.1, "CO(g)": 1.0, "C6H6(g)": 0.05}, "left_after_its_purge": {"C2*": 5.8, "MoO2*": 3.0, "O*": 1.4, "MoO3*": 1.1, "Mo*": 0.72}}, {"dose": "O3", "gases_given_off_less_taken_up": {"O2(g)": 23000000, "O3(g)": -15000000, "CO2(g)": 12, "H2(g)": 0.038}, "left_after_its_purge": {"O*": 12, "MoO3*": 3.1, "MoO2*": 0.93, "Mo*": 0.72}}, {"dose": "H2", "gases_given_off_less_taken_up": {"H2(g)": -12, "H2O(g)": 12}, "left_after_its_purge": {"MoO2*": 3.2, "O*": 1.4, "MoO3*": 1.2, "Mo*": 0.72}}]}, "simulated_window_up_to_400_°C": {"rev-vdW-DF2": "300 to 400 °C", "r²SCAN+rVV10": "350 to 400 °C", "optB88-vdW": "350 to 400 °C", "RPBE": "none", "agreement": "The functionals disagree on whether there is one.", "rev-vdW-DF2, if every adsorbate crowds every other": "none", "what the precursor's own deposition leaves of each window if its carbon can also become graphite with no barrier": {"rev-vdW-DF2": "300 °C", "r²SCAN+rVV10": "350 °C", "optB88-vdW": "none"}, "caveat": "Within rev-vdW-DF2's window, a long dose of the precursor by itself favours solid C. It might go on decomposing on that solid, which the model can't show, so a real window may end far lower.", "solids_within_a_cycle": "At 350 °C rev-vdW-DF2 favours solid C after Mo(C6H6)2, by 0.86 eV an atom; and MoO2 after O3, by 1.56 eV an atom. The model keeps such atoms on top, for another dose to remove, so a real film may be less pure, or that solid.", "self-limited growth, without the window's other conditions": {"rev-vdW-DF2": "250 to 400 °C", "r²SCAN+rVV10": "300 to 400 °C", "optB88-vdW": "275 to 400 °C", "RPBE": "none"}}}